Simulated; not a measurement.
{"formula": "NaCuPaSe3", "space_group": "Cmcm", "property": "relaxed structure and formation energy", "method": {"name": "r²SCAN", "program": "dft", "known_error": "On compounds of Pa to Cm in our tests, with or without rVV10, it missed over 50 measured formation enthalpies by 0.07 to 0.08 eV per atom and 147 volumes by 2.2% on average. Its competing phases and elements may have used any of our builds. Put on one zero, their energies agreed within 0.13 meV per atom in nine of ten, but about one magnetic run in fifty ended in another state."}, "notes": ["A learned potential took the relaxation's first steps, and DFT finished it. No distortion of lower symmetry was looked for, except any that an order of spins or orbitals brings, so the crystal may be unstable against one.", "The values with spin–orbit coupling rest on a further run, with no atom moved and the spins started along c. All the others leave it out. With Pa to Cm we haven't tested the coupling's effect on the formation energy against measurement, and it can differ much between functionals and between programs.", "The hull is built from a list of measured and predicted phases of these elements, in the same method. Most of those were relaxed by a learned potential and then loosely by DFT, which in a few left the potential's cell as it was.", "In our tests the cohesive energies of 22 transition metals missed by 0.4 eV per atom on average, and a compound carries its elements' errors in proportion.", "In our tests the cohesive energies of Th to Cm missed by up to 1 eV per atom.", "A label such as Se1 counts that element's sites, in the structure's order.", "The formation energy is relative to bcc Na, fcc Cu, tetragonal Pa and trigonal Se.", "Our list of phases has no other structure of this formula, so none was compared.", "Few compounds of Pa have been made, so a missing competing phase is likelier than usual.", "A partly filled 5f shell has several states in r²SCAN, and a calculation can end in one that is up to 0.1 eV per atom above the lowest, with another gap and another ranking of the magnetic orders.", "The moments on protactinium are the spins alone, without the orbital moment, which opposes the spin and is usually as large or larger. The real moments on protactinium, and their order, may be quite different, or they may vanish.", "Protactinium has no stable isotope, so this crystal is radioactive.", "Its gap is called direct or indirect in the zone of the magnetic cell, which is twice as large as the crystal's primitive cell and folds its bands. r²SCAN puts the filled 5f levels of protactinium too high and the empty ones too low, so the real gap may be much wider than r²SCAN's.", "With spin–orbit coupling a gap in r²SCAN is usually too narrow, so it needn't be nearer the real one than the gap without.", "r²SCAN can choose the wrong magnetic order, or give one to a crystal that really has none."], "caution": "Some of these results are doubtful; see the notes after them.", "values": {"formation_energy_eV_per_atom": -1.292, "energy_above_hull_meV_per_atom": 0, "cohesive_energy_eV_per_atom": 4.45, "band_gap_eV": 0.74, "gap_is_direct": false, "least_direct_gap_eV": 0.76, "density_g_per_cm3": 6.19, "volume_Å3_per_atom": 24.81, "magnetic_order": "antiferromagnetic", "kind_of_order_is_decided_in_this_method": true, "net_moment_μB_per_formula_unit": 0.0, "formation_energy_with_spin_orbit_eV_per_atom": -1.287, "band_gap_with_spin_orbit_eV": 0.6, "dimensions_of_bonding": 3, "is_polar": false, "nearest_neighbours_Å": {"Cu–Se": 2.43, "Pa–Se": 2.86, "Na–Se": 3.11}, "neighbours": {"Na": "6 Se (2 at 3.11 and 4 at 3.17 Å) [NaSe₆ trigonal prism]", "Cu": "4 Se (2 at 2.43 and 2 at 2.50 Å) and 4 Pa at 3.40 Å [CuSe₄ tetrahedron, angles 104 to 111°]", "Pa": "6 Se (4 at 2.86 and 2 at 2.90 Å) and 4 Cu at 3.40 Å [PaSe₆ octahedron]", "Se1": "2 Cu at 2.50 Å (110° apart), 2 Pa at 2.90 Å and 2 Na at 3.11 Å", "Se2": "1 Cu at 2.43 Å, 2 Pa at 2.86 Å and 2 Na at 3.17 Å"}, "shortest_distances_of_other_pairs_Å": {"Na–Cu": 3.61}, "lowest_mixture_of_other_formulas": [{"formula": "Na3PaSe4", "space_group": "P2/c", "share_of_atoms": 0.444, "formation_energy_eV_per_atom": -1.55, "structure_is_by_analogy": true}, {"formula": "Cu2Pa3Se7", "space_group": "P6_3", "share_of_atoms": 0.333, "formation_energy_eV_per_atom": -1.293, "structure_is_by_analogy": true}, {"formula": "CuPaSe3", "space_group": "Cmcm", "share_of_atoms": 0.139, "formation_energy_eV_per_atom": -1.132, "structure_is_from": "Alexandria"}, {"formula": "Cu", "share_of_atoms": 0.083}], "energy_above_that_mixture_meV_per_atom": -14}, "structure": {"cell": {"a": 4.101, "b": 13.461, "c": 10.784}, "sites": [["Na", "4c", 0, 0.2463, 0.25], ["Cu", "4c", 0, 0.5258, 0.25], ["Pa", "4a", 0, 0, 0], ["Se", "4c", 0, 0.9198, 0.25], ["Se", "8f", 0, 0.3633, 0.5726]], "relaxed_in": "r²SCAN", "before_relaxation": {"source": "a calculated one from the Open Quantum Materials Database", "space_group": "Cmcm", "cell": {"a": 4.047, "b": 13.593, "c": 10.717}, "sites": [["Na", "4c", 0, 0.2466, 0.25], ["Cu", "4c", 0, 0.5277, 0.25], ["Pa", "4a", 0, 0, 0], ["Se", "4c", 0, 0.9196, 0.25], ["Se", "8f", 0, 0.3614, 0.571]]}}, "notes_on_the_results": {"notes": ["Through its 6 Se, Na shares faces with 2 Na, edges with 3 Cu and 2 Pa, and corners with 2 Cu and 8 Pa. Through its 4 Se, Cu shares edges with 3 Na and 4 Pa, and corners with 2 Na and 2 Cu (Cu–Se–Cu 110°). Through its 6 Se, Pa shares edges with 2 Na, 4 Cu and 2 Pa, and corners with 8 Na and 2 Pa (Pa–Se–Pa 136°).", "Spin–orbit coupling changes the gap by at most a third, and on average narrows the direct gaps by under a third of the least one, so the bands are taken not to be inverted by it. Its band edges weren't searched for again with spin–orbit coupling, so its gap with that may be too wide."]}, "run_times": {"relaxation_and_ground_state": ["The learned potential PET-MAD, first guess at the structure, which DFT may not use (12 atoms): 11 s on 4 vCPUs (AMD EPYC).", "r²SCAN single point, 2 runs (12 atoms): 29 s (160 k-points, light settings) and 32 s (48 k-points, spin-polarised) on 4 vCPUs (Intel Xeon).", "r²SCAN single point, 12 runs (spin-polarised): from 16 s (12 atoms, 160 k-points, light settings) to 3.2 min (24 atoms, 96 k-points, light settings) on 16 vCPUs, summing to 13 min.", "r²SCAN relaxation, 2 runs (spin-polarised): 39 s (12 atoms, 144 k-points, 6 steps) and 91 s (24 atoms, 32 k-points, 5 steps) on 16 vCPUs (Intel Xeon).", "r²SCAN single point with band energies, 3 runs (24 atoms, spin-polarised): from 69 s (20 k-points, bands at 16 k-points) to 2.9 min (72 k-points, bands at 109 k-points) on 16 vCPUs (Intel Xeon), summing to 5.5 min.", "r²SCAN+SOC single point with band energies (24 atoms, 20 k-points, bands at 16 k-points): 2.9 min on 16 vCPUs (Intel Xeon).", "Together these used 6.3 vCPU-hours."]}}